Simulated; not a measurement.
{"formula": "Rb2TbErSe4", "space_group": "P2/m", "property": "refractive index and optical absorption", "method": {"name": "r²SCAN+rVV10 by independent particles, moved to HSE06's gap, without excitons, local fields, phonons or spin–orbit coupling", "program": "our DFT code", "known_error": "We have no test with 4f electrons held in the core, and in our tests on 54 other crystals with direct gaps over 1.2 eV, it missed the refractive index measured below the gap by 3% on average."}, "notes": ["The 4f electrons of Tb and Er are held in the core, so every transition from or to them is missing, and the real crystal can absorb light below these onsets.", "The onsets share the error of HSE06's gap. In our tests on six semiconductors with 4f electrons in the core, HSE06's gap was narrower than the measured one, mostly an edge of absorption, by 0.35 eV on average and by up to 0.6.", "The remaining notes are on the crystal's structure and ground state.", "Tb and Er are calculated as trivalent, with their 4f electrons held in the core, so those moments and levels are left out. Their PAW files are pslibrary's, regenerated with an added f projector that was set by agreement with VASP.", "The gap in r²SCAN+rVV10 is usually too narrow, but the 4f levels that are left out, above all Pr's and Tb's, can really lie inside a wide gap, and make the real one narrower still."], "values": {"refractive_index_at_long_wavelengths": 2.27, "electronic_permittivity": 5.16, "refractive_index_at_589_nm": 2.41, "refractive_index_at_589_nm_by_polarisation": {"perpendicular to the ab plane": 2.32, "along b": 2.46, "along a": 2.46}, "birefringence_at_long_wavelengths": 0.106, "birefringence_at_589_nm": 0.147, "abbe_number": null, "onset_of_direct_absorption_at_1_per_μm_eV": 3.47, "onset_above_band_gap_eV": 0.76, "onset_of_direct_absorption_at_10_per_μm_eV": 3.55, "direct_absorption_at_589_nm_per_μm": 0, "efficiency_of_an_ideal_solar_cell_0.5_μm_thick_by_direct_absorption_percent": 1.3}, "structure": {"cell": {"a": 7.239, "b": 4.18, "c": 8.254, "beta": 107}, "sites": [["Rb", "1a", 0, 0, 0], ["Rb", "1e", 0.5, 0.5, 0], ["Tb", "1f", 0, 0.5, 0.5], ["Er", "1g", 0.5, 0, 0.5], ["Se", "2m", 0.2355, 0, 0.6975], ["Se", "2n", 0.2708, 0.5, 0.3038]], "relaxed_in": "r²SCAN+rVV10", "starting_structure": "a calculated one from the Alexandria database"}, "ground_state": {"method": "r²SCAN+rVV10", "program": "our DFT code", "energy_above_hull_meV_per_atom": 1, "magnetic_order_without_4f_moments": "none"}, "notes_on_the_results": {"notes": ["Every transition is moved up by 0.47 eV, which makes the least direct gap 2.71 eV, as in HSE06. That is also its band gap, to within 0.02 eV.", "The transition across r²SCAN+rVV10's least direct gap, at Γ, is weak: its Kane energy 2|p|²/m is 0.01 eV, as a mean over polarisations. That is summed over the 2 transitions within about 0.03 eV of the lowest. The first transition at that point whose mean Kane energy is 1 eV or more lies 0.81 eV higher.", "Direct absorption that is under 1 per μm, but can still matter in a thick piece, begins at the least direct gap of 2.71 eV.", "The polarisations' onsets lie close together: their spread, from where one reaches 1 per μm to where all do, is 0.04 eV.", "Up to 10 eV, the mean ε₂, smoothed by 0.1 eV, has peaks of 8.9 at 4.1 eV, 7.9 at 6.5 eV, 7.8 at 7.3 eV and 3.6 at 9.3 eV.", "The mean index rises by 0.1267 from 656 to 486 nm, for an Abbe number of 11.2, which doesn't count, since the crystal absorbs at or near those wavelengths.", "Sunlight (AM1.5G) offers 4.0 mA/cm² above the band gap of 2.70 eV, of which a film 500 nm thick on a mirror, with no reflection at its front, absorbs 0.6. With only the radiative loss of a perfect absorber with that gap, a film's efficiency would be 1.3%."]}, "run_times": {"this_property": ["Our DFT code, HSE06 single point with band energies (8 atoms, 48 k-points, bands at 4 k-points): 2.3 min on 16 vCPUs (Intel Xeon).", "Our DFT code, r²SCAN+rVV10 single point with independent-particle optics (8 atoms, 72 k-points, 36-point k-mesh for the optics, 105 bands, k·p interpolation between the k-points): 98 s on 4 vCPUs (Intel Xeon).", "Our DFT code, r²SCAN+rVV10 single point with independent-particle optics (8 atoms, 72 k-points, 1 k-point for the optics, 26 empty bands): 42 s on 4 vCPUs (Intel Xeon).", "Together these used 46 vCPU-minutes."]}}